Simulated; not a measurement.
{"formula": "Sr2AlO3F", "space_group": "P4/nmm", "property": "lattice thermal conductivity", "of": {"temperature_K": 600}, "method": {"name": "the phonons' Boltzmann equation with three-phonon, four-phonon and isotope scattering, and wave-like tunnelling between branches, on forces from r²SCAN", "program": "The DFT code, phono3py 4.13 and FourPhonon 1.3, with our own scripts for the force constants", "known_error": "In our test of r²SCAN near 300 K on 7 crystals with such strongly damped phonons, it was typically a factor of 1.4 from the measured value, and mostly too low."}, "notes": ["The crystal is taken as perfectly ordered, and any mixing of its elements on one kind of site, as in a solid solution, would usually lower the conductivity, and greatly if their masses differ widely.", "The conductivity is a mean over directions, for the perfect lattice as it is at 0 K, whether or not that survives to this temperature.", "The force constants were fitted to the forces in 72 randomly displaced supercells, with Born charges found by perturbation theory with r²SCAN.", "The strongest bonds set the cubic forces' share, which says little of a loosely held atom.", "The carriers' medians are weighted by the heat that each mode carries, and that of the free path needn't be the product of the other two. These medians follow whichever modes still carry the heat, so more scattering can raise them.", "The carriers' speed along a direction is only its part that way, and the figures that name no direction are of the mean.", "Branches are counted from the lowest at each wavevector.", "The phonons' mesh has 507 wavevectors, and a listed mode's share of the heat is that of all its equivalent wavevectors together. The modes nearest Γ also stand for the longer waves that the mesh misses, so their shares, and those of the lowest frequencies, depend on the mesh.", "Tunnelling between branches is in the conductivity, and is left out of the shares of the heat and of the medians.", "An element's sites are numbered in the order in which the structure lists them.", "Wavevectors q are in the reciprocal axes of the conventional cell.", "The remaining notes are on the crystal's structure and ground state.", "The gap in r²SCAN is typically 20 to 30% too narrow, by our tests."], "caution": "Some of these results are doubtful; see the notes after them.", "structure": {"origin_choice": 2, "cell": {"a": 3.725, "c": 13.21}, "sites": [["Sr", "2c", 0.25, 0.25, 0.1018], ["Sr", "2c", 0.25, 0.25, 0.3765], ["Al", "2c", 0.25, 0.25, 0.7743], ["O", "2c", 0.25, 0.25, 0.9117], ["O", "4f", 0.75, 0.25, 0.2513], ["F", "2c", 0.25, 0.25, 0.5686]], "relaxed_in": "r²SCAN", "starting_structure": "a calculated one, made by putting other elements into a structure from the Materials Project or the Crystallography Open Database and relaxing it with the learned potential PET-OMat"}, "values": {"conductivity_W_per_m_K": 3.5, "conductivity_by_axis_W_per_m_K": {"a": 4.5, "b": 4.5, "c": 1.6}, "isotopically_pure_conductivity_W_per_m_K": 3.5, "conductivity_in_100_nm_grains_W_per_m_K": 3.1, "conductivity_by_axis_within_one_100_nm_grain_W_per_m_K": {"a": 4.0, "b": 4.0, "c": 1.3}, "frequency_below_which_heat_is_carried_in_100_nm_grains_cm-1": {"50%": 110, "90%": 492}, "percent_of_heat_by_the_lowest_three_branches_in_100_nm_grains": 42, "lattice_thermal_diffusivity_mm2_per_s": 1.2, "isochoric_heat_capacity_MJ_per_m3_K": 2.97, "heat_carriers": {"median_free_path_nm": 6.7, "median_speed_km_per_s": 3.2, "median_lifetime_ps": 2.2, "percent_of_heat_capacity_that_carries_half_the_heat": 2.2}, "heat_carriers_along_the_best_direction": {"median_speed_km_per_s": 2.8, "median_lifetime_ps": 1.5, "percent_of_heat_capacity_that_carries_half_the_heat": 1.8}, "heat_carriers_along_the_worst_direction": {"median_speed_km_per_s": 2.4, "median_lifetime_ps": 7.2, "percent_of_heat_capacity_that_carries_half_the_heat": 0.18}, "frequency_below_which_heat_is_carried_cm-1": {"50%": 95, "90%": 487}, "percent_of_heat_by_frequency_cm-1": {"0 to 100": 53, "100 to 200": 12, "200 to 300": 4, "300 to 400": 10, "400 to 500": 15, "500 to 600": 6, "over 600": 2}, "percent_of_heat_by_branch": {"1": 19, "2": 17, "3": 12, "4": 4, "5": 6, "6": 2, "7 to 42": 40}, "modes_that_carry_the_most_heat": [{"branch": 3, "at": "q = (1/13, 0, 0)", "equivalent_wavevectors": 4, "frequency_cm-1": 44, "speed_km_per_s": 6.2, "lifetime_ps": 11, "percent_of_heat": 4.1}, {"branch": 2, "at": "q = (1/13, 0, 0)", "equivalent_wavevectors": 4, "frequency_cm-1": 33, "speed_km_per_s": 4.7, "lifetime_ps": 13, "percent_of_heat": 2.8}, {"branch": 1, "at": "q = (1/13, 0, 0)", "equivalent_wavevectors": 4, "frequency_cm-1": 24, "speed_km_per_s": 3.5, "lifetime_ps": 22, "percent_of_heat": 2.7}, {"branch": 2, "at": "q = (1/13, 0, 1/3)", "equivalent_wavevectors": 8, "frequency_cm-1": 43, "speed_km_per_s": 4.0, "lifetime_ps": 7.8, "percent_of_heat": 2.6}, {"branch": 1, "at": "q = (1/13, 0, 1/3)", "equivalent_wavevectors": 8, "frequency_cm-1": 39, "speed_km_per_s": 3.4, "lifetime_ps": 10, "percent_of_heat": 2.4}, {"branch": 3, "at": "q = (0, 0, 1/3)", "equivalent_wavevectors": 2, "frequency_cm-1": 51, "speed_km_per_s": 5.8, "lifetime_ps": 8.5, "percent_of_heat": 1.9}, {"branch": 5, "at": "q = (1/13, 0, 1/3)", "equivalent_wavevectors": 8, "frequency_cm-1": 71, "speed_km_per_s": 3.7, "lifetime_ps": 6.2, "percent_of_heat": 1.8}, {"branch": 1, "at": "q = (1/13, 1/13, 0)", "equivalent_wavevectors": 4, "frequency_cm-1": 31, "speed_km_per_s": 3.1, "lifetime_ps": 19, "percent_of_heat": 1.6}], "heat_capacity_weighted_anharmonic_linewidth_percent_of_frequency": 5.6, "that_linewidth_without_four_phonon_scattering_percent": 3.3, "cubic_forces_at_classical_thermal_displacements_percent_of_harmonic": 19, "four_phonon_percent_of_heat_carrying_phonons_scattering": 14, "tunnelling_percent_of_conductivity": 15}, "ground_state": {"method": "r²SCAN", "program": "dft", "energy_above_hull_meV_per_atom": 17, "magnetic_order": "none"}, "notes_on_the_results": {"notes": ["The conductivity would be 18% higher without four-phonon scattering, and unchanged in the relaxation-time approximation.", "Our own correction for the longest sound waves, which phono3py's mesh samples poorly, gives 9% of the conductivity.", "The grains' walls are taken to scatter every phonon. The conductivity in grains includes 0.53 W/(m K) of tunnelling, which was calculated again with the walls' scattering added to the modes' widths. The values by axis within one grain include tunnelling.", "Tunnelling isn't calculated again for the mean values without four-phonon scattering and with one isotope of each element, but is held at 0.53 W/(m K).", "By the fitted force constants, the lowest optical mode at Γ is 65 cm⁻¹, moving the atoms mostly perpendicular to c, with 70% of its kinetic energy on Sr (47% on Sr2 and 23% on Sr1), 17% on O (13% on O2) and 10% on Al; and the lowest mode of the waves that double the cell, at Z, is 35 cm⁻¹, moving the atoms mostly perpendicular to c, with 69% of its kinetic energy on Sr (41% on Sr1 and 28% on Sr2), 19% on O (12% on O2) and 11% on Al. Under 40 cm⁻¹ the fit can be off by tens of cm⁻¹, and can hide a weak instability. A mode can be low because its atoms are heavy, so these shares needn't show which atom is held most loosely.", "At 600 K its phonons are strongly damped. Heat then also shifts their frequencies, which is left out, and can change the value by a third or more.", "A separate calculation of its harmonic spectrum, by frozen waves, found no imaginary mode at its own wavevectors."]}, "run_times": {"this_property": ["Drawing of randomly displaced supercells: 1 s on 4 vCPUs (AMD EPYC).", "r²SCAN single point, 42 runs: from 8 s (70 atoms, 4 k-points) to 18 s (70 atoms, 10 k-points) on 16 vCPUs (AMD EPYC), summing to 6.7 min.", "r²SCAN single point, 34 runs: from 16 s (42 atoms, 6 k-points) to 24 s (56 atoms, 6 k-points) on 4 vCPUs (AMD EPYC), summing to 11 min.", "r²SCAN DFPT permittivity and Born charges with their ground state (14 atoms, 50 k-points, further k-points of its own for the field's response): 9 s on 16 vCPUs (AMD EPYC).", "phono3py and FourPhonon, phonon Boltzmann transport with three-phonon scattering and randomly sampled four-phonon processes, after a fit of force constants to given forces (14 atoms, 507 three-phonon q-points): 2.3 min on 16 vCPUs (Intel Xeon).", "Together these used 3.2 vCPU-hours."]}}